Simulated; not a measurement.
{"formula": "C10H14CoN8O2", "space_group": "C2/m", "property": "effective masses", "method": {"name": "r²SCAN+rVV10 without spin–orbit coupling or phonons, as the bare bands' conductivity masses, averaged over each edge's carriers at 300 K", "program": "The DFT code and BoltzTraP2 26.3.1"}, "notes": ["A carrier's mass is the harmonic mean over directions.", "The distance to the next band is the least at one k-point, among the states within 0.1 eV of the edge.", "The masses are averaged over magnetic domains.", "The moments are held in their order, which a real crystal may have lost at 300 K. Another order, even of nearly the same energy, can halve or double a heavy mass.", "Values are capped at 50 mₑ. A heavier mass is only rough, and the interpolation's noise can make it far too light.", "The remaining notes are on the crystal's structure and ground state.", "Without a U, the gap in r²SCAN+rVV10 of a compound with moments on an open d shell can be several times too narrow.", "r²SCAN+rVV10 can choose the wrong magnetic order, or give one to a crystal that really has none."], "caution": "Some of these results are doubtful; see the notes after them.", "values": {"electron_mass_mₑ": "over 50", "electron_masses_by_direction_mₑ": {"at 5° from c": "over 50", "along b": "over 50", "at 5° from the normal to the bc plane": "over 50"}, "electron_density_of_states_mass_mₑ": 16, "effective_density_of_conduction_states_at_300_K_per_cm3": 1.6e+21, "distance_to_the_next_conduction_band_of_its_spin_eV": 1.47, "hole_mass_mₑ": 19, "hole_masses_by_direction_mₑ": {"along b": 8.9, "along a": 24, "normal to the ab plane": "over 50"}, "hole_density_of_states_mass_mₑ": 12, "effective_density_of_valence_states_at_300_K_per_cm3": 1e+21, "distance_to_the_next_valence_band_of_its_spin_eV": 0.11}, "structure": {"cell": {"a": 12.808, "b": 7.33, "c": 8.014, "beta": 111.77}, "sites": [["Co", "2a", 0, 0, 0], ["C", "4i", 0.1796, 0, 0.3518], ["C", "4i", 0.1657, 0, 0.642], ["C", "4i", 0.3544, 0, 0.612], ["C", "8j", 0.1177, 0.3462, 0.9266], ["O", "4i", 0.0749, 0, 0.2796], ["N", "4i", 0.2323, 0, 0.5287], ["N", "4i", 0.3704, 0, 0.1437], ["N", "8j", 0.1091, 0.2011, 0.9806], ["H", "4i", 0.2334, 0, 0.2724], ["H", "4i", 0.2214, 0, 0.7823], ["H", "4i", 0.3895, 0, 0.5072], ["H", "8j", 0.1164, 0.3788, 0.3042], ["H", "8j", 0.1115, 0.1199, 0.615]], "relaxed_in": "r²SCAN+rVV10", "starting_structure": "a measured one from the Crystallography Open Database"}, "ground_state": {"method": "r²SCAN+rVV10", "program": "dft", "energy_above_hull_meV_per_atom": 232, "magnetic_order": "antiferromagnetic"}, "notes_on_the_results": {"notes": ["Electrons: 83 mₑ at 5° from c, 110 along b and 980 at 5° from the normal to the bc plane, with a harmonic mean of 140. Their density-of-states mass, with all bands and valleys, is 16.2 mₑ. At the edge's own wavevector, the next band of its spin lies 1.52 eV higher. Among the states within 0.1 eV of the edge, that vertical distance falls to about 1.47 eV.", "Holes: 8.90 mₑ along b, 23.7 along a and 5500 normal to the ab plane, with a harmonic mean of 19.4. Their density-of-states mass, with all bands and valleys, is 12.0 mₑ. At the edge's own wavevector, the next band of its spin lies 0.20 eV lower. Among the states within 0.1 eV of the edge, that vertical distance falls to about 0.11 eV.", "The gap of these bands, 1.58 eV, is well under HSE06's, 4.30, but HSE06 can overstate the gaps of such compounds, so either may be the nearer.", "The magnetic cell is twice as large as the crystal's primitive cell. That folds the bands, so the next band can be the same one, brought from another wavevector.", "The remaining notes are on the crystal's structure and ground state.", "Its volume ends 6% smaller than in the measured structure from which it began. The calculation leaves out thermal and zero-point expansion."], "on_the_method": {"known_error": "We have no test on magnets or on bands as narrow as its electrons' and holes', whose masses depend strongly on the functional, and whose real carriers often hop as small polarons."}}, "run_times": {"this_property": ["r²SCAN+rVV10 single point with band energies, 4 runs (70 atoms, 72 k-points, spin-polarised): from 59 s (bands at 42 k-points) to 3.0 min (bands at 320 k-points) on 16 vCPUs (AMD EPYC), summing to 9.6 min.", "BoltzTraP2, band interpolation and Boltzmann transport (70 atoms, 6 bands, 243 irreducible k-points): 2 s on 4 vCPUs (Intel Xeon).", "Together these used 2.6 vCPU-hours."]}}